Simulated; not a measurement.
{"formula": "Ag2Ge3Te4", "space_group": "C2/m", "property": "refractive index and optical absorption", "method": {"name": "r²SCAN+rVV10 by independent particles, moved to HSE06's gap, without excitons, local fields, phonons or spin–orbit coupling", "program": "dft", "known_error": "In our tests on 54 crystals with direct gaps over 1.2 eV, it missed the refractive index measured below the gap by 3% on average, while Abbe numbers were about a quarter too high, and absorption near the edge was often only half the measured."}, "notes": ["If p, d or f levels of Te form a band edge, spin–orbit coupling mixes them, which can brighten a weak or forbidden transition, though not one that parity forbids, and can shrink the spread between polarisations.", "The onsets share the error of HSE06's gap. In our tests on 80 compounds of Cu or Ag, HSE06 missed the measured gap by 0.35 eV on average, and was usually too narrow.", "Coordinates of k are in the reciprocal axes of the conventional cell.", "The remaining notes are on the crystal's structure and ground state.", "r²SCAN+rVV10 puts Cu's and Ag's filled d levels too high, so such a compound's gap is typically 0.6 to 1.1 eV too narrow, and can close."], "structure": {"cell": {"a": 13.888, "b": 4.369, "c": 9.815, "beta": 126.91}, "sites": [["Ag", "4i", 0.3046, 0, 0.6082], ["Ge", "2a", 0, 0, 0], ["Ge", "4i", 0.37, 0, 0.2276], ["Te", "4i", 0.0489, 0, 0.3427], ["Te", "4i", 0.3215, 0, 0.9119]], "relaxed_in": "r²SCAN+rVV10", "starting_structure": "a calculated one from the Alexandria database"}, "values": {"refractive_index_at_long_wavelengths": 5.27, "electronic_permittivity": 27.8, "refractive_index_at_589_nm": 4.7, "refractive_index_at_589_nm_by_polarisation": {"along b": 4.72, "at 14° from a": 5.02, "at 23° from c": 4.84}, "birefringence_at_long_wavelengths": 1.798, "birefringence_at_589_nm": 0.298, "abbe_number": null, "onset_of_direct_absorption_at_1_per_μm_eV": 1.13, "onset_above_band_gap_eV": 0.49, "onset_of_direct_absorption_at_10_per_μm_eV": 1.28, "direct_absorption_at_589_nm_per_μm": 96, "efficiency_of_an_ideal_solar_cell_0.5_μm_thick_by_direct_absorption_percent": 14.3}, "ground_state": {"method": "r²SCAN+rVV10", "program": "dft", "energy_above_hull_meV_per_atom": 101, "magnetic_order": "none"}, "notes_on_the_results": {"notes": ["Every transition is moved up by 0.30 eV, which makes the least direct gap 1.11 eV, as in HSE06. The band gap in HSE06 is 0.64 eV, and without phonons nothing is absorbed between the two.", "The transition across r²SCAN+rVV10's least direct gap, at the zone-boundary point k = (0, 0, 0.5), is forbidden or nearly so: its Kane energy 2|p|²/m is under 0.01 eV. The first transition at that point whose mean Kane energy is 1 eV or more lies 0.36 eV higher.", "Some polarisation reaches 1 per μm at 1.11 eV, and at 1.25 eV all of them do, a spread of 0.14 eV. The first polarisation lies along b and the last at 11° from c, 90° apart.", "Up to 8 eV, the mean ε₂, smoothed by 0.1 eV, has peaks of 51 at 1.8 eV and 4.8 at 6.7 eV.", "Light of 589 nm lies above the direct gap, so the index there is the real part of a complex one, which we haven't tested and which can change fast with the wavelength. The mean index doesn't rise from 656 nm to 486, where it is 5.98 and 3.94, so it has no Abbe number.", "Sunlight (AM1.5G) offers 61.1 mA/cm² above the band gap of 0.64 eV, of which a film 500 nm thick on a mirror, with no reflection at its front, absorbs 43.4 by direct transitions. With only the radiative loss of a perfect absorber with that gap, a film's efficiency would be 14.3%. With so indirect a gap a real film also absorbs with a phonon's help, as silicon does, and could be far more efficient."]}, "run_times": {"this_property": ["HSE06 single point with band energies (9 atoms, 72 k-points, bands at 10 k-points): 31 s on 16 vCPUs (AMD EPYC).", "HSE06 single point (9 atoms, 72 k-points): 18 s on 16 vCPUs (AMD EPYC).", "r²SCAN+rVV10 single point with independent-particle optics (9 atoms, 144 k-points, 116 bands, k·p interpolation between the k-points): 87 s on 4 vCPUs (AMD EPYC).", "r²SCAN+rVV10 single point with independent-particle optics (9 atoms, 144 k-points, 1 k-point for the optics, 15 empty bands): 42 s on 4 vCPUs (AMD EPYC).", "Together these used 22 vCPU-minutes."]}}